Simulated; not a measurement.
{"formula": "La2IrAuGa", "space_group": "P2_1/m", "property": "Mössbauer parameters", "of": {"nucleus": "197Au"}, "method": {"name": "r²SCAN", "program": "dft", "known_error": "Those of linear gold(I) were 11 to 38% too small, and those of square-planar gold(III) up to 1.9 mm/s off, most of all where the measured one is near zero."}, "notes": ["Spin–orbit coupling is left out, which can move the gradients at and beside Ir and Au. In our tests it moved some heavy elements' by next to nothing, and Bi's in Bi₂Se₃ by over half.", "The line was fitted to shifts from −1.47 to +2.45 mm/s, so one outside that range may be further off."], "values": {"sites": {"Au": {"isomer_shift_mm_per_s": null, "quadrupole_splitting_mm_per_s": 2.28, "Vzz_1e21_V_per_m2": 21.5, "asymmetry": 0.1, "Vzz_axis": "at 83° to its shortest bond (to Ga)"}}}, "structure": {"cell": {"a": 7.552, "b": 4.412, "c": 7.743, "beta": 109.91}, "sites": [["La", "2e", 0.1284, 0.25, 0.3551], ["La", "2e", 0.2818, 0.25, 0.953], ["Ir", "2e", 0.8718, 0.25, 0.8944], ["Au", "2e", 0.6677, 0.25, 0.3393], ["Ga", "2e", 0.5468, 0.25, 0.6661]], "relaxed_in": "r²SCAN", "starting_structure": "a calculated one from the Alexandria database"}, "ground_state": {"method": "r²SCAN", "program": "dft", "energy_above_hull_meV_per_atom": 73, "magnetic_order": "none"}, "notes_on_the_results": {"notes": ["The parameters are for atoms at rest. Velocities are for the γ ray of 77.3 keV. The splitting has the sign of eQVzz, for the ground level's tabulated quadrupole moment Q of +547 mb (Stone, IAEA, INDC(NDS)-0833, 2021).", "At Au the isomer shift comes out as +5.98 mm/s.", "By Löwdin's projections in the DFT code, Au's d orbitals hold 9.58 electrons, and dxy + dx²−y² − (dxz + dyz)/2 − dz² is −0.02, with z along the axis of Vzz. These counts move charge from anions to cations, so they compare only between sites with like neighbours, and to about 0.03 electron. A positive imbalance makes Vzz more positive, but uneven p orbitals, which aren't counted, often outweigh it.", "The isomer shift is against a source in Pt, from the density at the nucleus by a straight line that is fitted to the measured shifts of 12 sites. It misses those by nearly a fifth of their range, so the shift isn't given as a value."]}, "run_times": {"this_property": ["r²SCAN single point with electric field gradients (10 atoms, 1,760 k-points): 67 s on 16 vCPUs (Intel Xeon).", "r²SCAN single point with electric field gradients on a coarser k-mesh as a check (10 atoms, 840 k-points): 3.8 min on 4 vCPUs (Intel Xeon).", "r²SCAN single point (10 atoms, 384 k-points): 22 s on 16 vCPUs (AMD EPYC).", "Together these used 39 vCPU-minutes."]}}